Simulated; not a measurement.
{"formula": "Tl3ScPa2Te6", "space_group": "C2/m", "property": "magnetic ground state among collinear orders", "method": {"name": "r²SCAN+rVV10", "program": "dft", "known_error": "On compounds of Ce, Yb and the actinides in our tests, it told rightly whether a magnet has a net moment or is an antiferromagnet in 29 of 41, and gave moments to 30 of 43 that have no magnetic order. Its competing phases and elements may have used any of our builds. Put on one zero, their energies agreed within 0.13 meV per atom in nine of ten, but about one magnetic run in fifty ended in another state."}, "notes": ["The moments are spins alone, and a site's is that within a sphere whose radius is about 0.4 of its atom's shortest bond.", "A label such as Te2 counts that element's sites, in the structure's order.", "The values with spin–orbit coupling rest on a further run, with no atom moved and the spins started along c. All the others leave it out.", "The polarisation is averaged over about 0.1 eV.", "Few compounds of Pa have been made, so a missing competing phase is likelier than usual.", "A partly filled 5f shell has several states in r²SCAN, and a calculation can end in one that is up to 0.1 eV per atom above the lowest, with another gap and another ranking of the magnetic orders. In our tests, r²SCAN's volumes for metals with moments on uranium, plutonium or americium ran from 6% too small to 15% too large.", "r²SCAN+rVV10 can give a metal moments that are too large, or that the real one lacks, and can choose the wrong order."], "caution": "Some of these results are doubtful; see the notes after them.", "structure": {"cell": {"a": 7.463, "b": 12.767, "c": 8.693, "beta": 106.27}, "sites": [["Tl", "2a", 0, 0, 0], ["Tl", "4g", 0, 0.3261, 0], ["Sc", "2d", 0, 0.5, 0.5], ["Pa", "4h", 0, 0.1594, 0.5], ["Te", "4i", 0.2599, 0, 0.727], ["Te", "8j", 0.2282, 0.3383, 0.7125]], "relaxed_in": "r²SCAN+rVV10", "starting_structure": "a calculated one from the Alexandria database"}, "values": {"magnetic_order": "ferromagnetic", "kind_of_order_is_decided_in_this_method": false, "net_moment_μB_per_formula_unit": 4.0, "magnetisation_T": 0.12, "site_moments_μB": {"Sc": 0.26, "Pa": 1.38, "Te2": -0.03}, "spin_polarisation_at_fermi_level_percent": 100, "whole_band_gap_of_the_insulating_spin_eV": 1.18, "with_spin_orbit": {"sizes_of_spin_moments_μB": {"Sc": 0.27, "Pa": 1.25}, "net_spin_moment_μB_per_formula_unit": 3.81}, "without_it_on_the_same_k_points": {"sizes_of_spin_moments_μB": {"Sc": 0.26, "Pa": 1.38}, "net_spin_moment_μB_per_formula_unit": 4.0}, "list_of_orders": [{"order": "parallel spins", "energy_meV_per_magnetic_atom": 0}, {"order": "spins opposed in none of the Pa–Pa pairs at 4.11 Å, none at 4.37 Å and half at 8.70 Å", "energy_meV_per_magnetic_atom": 0.1}, {"order": "spins opposed in none of the Pa–Pa pairs at 4.11 Å, none at 4.37 Å and all at 8.70 Å", "energy_meV_per_magnetic_atom": 0.4}, {"order": "spins opposed in none of the Pa–Pa pairs at 4.11 Å, half at 4.37 Å and all at 8.70 Å", "energy_meV_per_magnetic_atom": 75}, {"order": "spins opposed in all of the Pa–Pa pairs at 4.11 Å, half at 4.37 Å and all at 8.70 Å", "energy_meV_per_magnetic_atom": 92}]}, "ground_state": {"method": "r²SCAN+rVV10", "program": "dft", "energy_above_hull_meV_per_atom": 45}, "notes_on_the_results": {"notes": ["By their coarse meshes of k-points, the list's energies can be several meV off.", "The moments on protactinium are the spins alone, without the orbital moment, which opposes the spin and is usually as large or larger. The real moments on protactinium, and their order, may be quite different, and in many such metals they vanish.", "The magnetic order is undecided, since the lowest states are too close to rank with confidence. One of them has opposed spins and no net moment, and the values are for another.", "This is the lowest state found from 14 collinear starts. The list's distances and energies, per Pa, are from rougher runs with fewer k-points, on the structure relaxed from parallel spins. With the two compared states relaxed and with the full k-points, the best other state of short period (spins opposed in none of the pairs at 4.11 Å, none at 4.37 Å and all at 8.70 Å) lies 0.3 meV per Pa higher. An order that turns over less often, as with two layers up and two down, or unevenly, as with one spin in four, lies closer to parallel spins, at +0.2 meV per Pa with the full k-points, but isn't counted as the best other state. The list leaves out further states, from +77 up.", "It is a half-metal, with its gap in the minority spin. DFT can miss strong correlation in the 5f bands of protactinium, so the real states at the Fermi level may be quite different."]}}